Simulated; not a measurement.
{"formula": "Ba6Mg7", "space_group": "R-3m", "property": "relaxed structure and formation energy", "method": {"name": "r²SCAN", "program": "dft", "known_error": "On alloys and other crystals with few anions or none in our tests, it missed measured formation enthalpies by 0.05 eV per atom and volumes by 1.5% on average. Its competing phases and elements may have used any of our builds. Put on one zero, their energies agreed within 0.13 meV per atom in nine of ten, but about one magnetic run in fifty ended in another state."}, "notes": ["A learned potential took the relaxation's first steps, and DFT finished it. No distortion of lower symmetry was looked for, except any that an order of spins or orbitals brings, so the crystal may be unstable against one.", "The hull is built from a list of measured and predicted phases of these elements, in the same method. Most of those were relaxed by a learned potential and then loosely by DFT, which in a few left the potential's cell as it was.", "The states at the Fermi level are averaged over about 0.1 eV.", "A label such as Ba1 counts that element's sites, in the structure's order.", "The formation energy is relative to bcc Ba and hcp Mg.", "Our list of phases has no other structure of this formula, so none was compared."], "caution": "Some of these results are doubtful; see the notes after them.", "values": {"formation_energy_eV_per_atom": -0.022, "energy_above_hull_meV_per_atom": 56, "cohesive_energy_eV_per_atom": 1.88, "band_gap_eV": 0.0, "states_at_fermi_level_per_eV_per_atom": 0.93, "unenhanced_sommerfeld_coefficient_mJ_per_K2_per_mol_of_atoms": 2.19, "density_g_per_cm3": 3.25, "volume_Å3_per_atom": 39.09, "magnetic_order": "antiferromagnetic", "kind_of_order_is_decided_in_this_method": true, "net_moment_μB_per_formula_unit": 0.0, "dimensions_of_bonding": 3, "is_polar": false, "nearest_neighbours_Å": {"Mg–Mg": 3.22, "Ba–Mg": 3.74, "Ba–Ba": 3.87}, "neighbours": {"Ba1": "9 Ba (3 at 3.97, 3 at 4.31 and 3 at 4.54 Å) and 6 Mg (3 at 3.98 and 3 at 4.32 Å)", "Ba2": "12 Mg (3 at 3.74, 3 at 3.96 and 6 at 4.07 Å) and 4 Ba (1 at 3.87 and 3 at 4.03 Å)", "Ba3": "6 Mg at 3.78 Å and 8 Ba at 3.87 to 4.54 Å", "Mg1": "6 Mg at 3.25 Å and 6 Ba at 3.96 Å [icosahedron]", "Mg2": "5 Mg (2 at 3.22, 1 at 3.25 and 2 at 3.60 Å) and 7 Ba at 3.74 to 4.32 Å [icosahedron]"}, "lowest_mixture_of_other_formulas": [{"formula": "BaMg2", "space_group": "P6_3/mmc", "share_of_atoms": 0.808, "formation_energy_eV_per_atom": -0.097, "structure_is_from": "the Materials Project"}, {"formula": "Ba", "share_of_atoms": 0.192}], "energy_above_that_mixture_meV_per_atom": 56}, "structure": {"cell": {"a": 6.818, "c": 37.876}, "sites": [["Ba", "6c", 0, 0, 0.1734], ["Ba", "6c", 0, 0, 0.345], ["Ba", "6c", 0, 0, 0.447], ["Mg", "3a", 0, 0, 0], ["Mg", "18h", 0.1575, 0.8425, 0.9296]], "relaxed_in": "r²SCAN", "before_relaxation": {"source": "a calculated one from the Alexandria database", "space_group": "R-3m", "cell": {"a": 6.774, "c": 38.148}, "sites": [["Ba", "6c", 0, 0, 0.1731], ["Ba", "6c", 0, 0, 0.345], ["Ba", "6c", 0, 0, 0.4461], ["Mg", "3a", 0, 0, 0], ["Mg", "18h", 0.1599, 0.8401, 0.9291]]}}, "notes_on_the_results": {"notes": ["DFT often gives a metal weak moments that the real one lacks, so this one's may not be real.", "In its magnetic order, a distortion strains the crystal by up to 0.6% and shifts atoms by up to 0.02 Å, which is averaged out in the structure that is given."]}, "run_times": {"relaxation_and_ground_state": ["The learned potential PET-MAD, first guess at the structure, which DFT may not use (13 atoms): 18 s on 4 vCPUs (Intel Xeon).", "r²SCAN single point, 4 runs (13 atoms): from 11 s (75 k-points, light settings) to 54 s (75 k-points, spin-polarised, light settings) on 4 vCPUs (AMD EPYC), summing to 1.9 min.", "r²SCAN single point, 10 runs (spin-polarised, light settings): from 9 s (13 atoms, 100 k-points) to 60 s (26 atoms, 64 k-points) on 16 vCPUs (AMD EPYC), summing to 4.0 min.", "r²SCAN relaxation, 4 runs (spin-polarised): from 34 s (13 atoms, 256 k-points, 3 steps) to 2.8 min (26 atoms, 128 k-points, 4 steps) on 16 vCPUs (AMD EPYC), summing to 4.8 min.", "r²SCAN single point with band energies (26 atoms, 128 k-points, bands at 100 k-points, spin-polarised): 2.9 min on 16 vCPUs (AMD EPYC).", "Together these used 3.3 vCPU-hours."]}}